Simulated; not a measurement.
{"formula": "Pd2CuGa", "space_group": "I4/mmm", "property": "electric field gradients and quadrupole couplings", "method": {"name": "r²SCAN", "program": "our DFT code", "known_error": "In our tests on 74 crystals, 83 quadrupole couplings of various elements lay typically 10% from the measured ones, and within 25% four times in five, though small ones can be far off."}, "notes": ["The gradients are for atoms at rest. Vzz is the tensor's principal value of largest size. A coupling is the size of eQVzz/h, for the isotope's tabulated quadrupole moment Q (Stone, IAEA, INDC(NDS)-0833, 2021).", "The gradient at Pd is what is left of large parts that cancel. In our repeats of gradients over 0.3 × 10²¹ V/m² that passed our other checks, our DFT code's and VASP's sizes differed by over a quarter at 3 of 36 sites of Pd and 12 of 55 of Pt."], "caution": "Some of these results are doubtful; see the notes after them.", "values": {"sites": {"Pd": {"Vzz_1e21_V_per_m2": 4.77, "asymmetry": 0.0, "isotope": "105Pd", "quadrupole_coupling_size_MHz": 76.1, "highest_NQR_line_MHz": 22.8}, "Cu": {"Vzz_1e21_V_per_m2": -1.95, "asymmetry": 0.0, "Vzz_axis": "along c", "isotope": "63Cu", "quadrupole_coupling_size_MHz": 10.4, "highest_NQR_line_MHz": 5.18}, "Ga": {"Vzz_1e21_V_per_m2": -2.48, "asymmetry": 0.0, "isotope": "69Ga", "quadrupole_coupling_size_MHz": 10.3, "highest_NQR_line_MHz": 5.13}}}, "structure": {"cell": {"a": 4.019, "c": 6.783}, "sites": [["Pd", "4d", 0, 0.5, 0.25], ["Cu", "2a", 0, 0, 0], ["Ga", "2b", 0, 0, 0.5]], "relaxed_in": "r²SCAN", "starting_structure": "a calculated one from the Open Quantum Materials Database"}, "ground_state": {"method": "r²SCAN", "program": "our DFT code", "energy_above_hull_meV_per_atom": 0, "magnetic_order": "none"}, "notes_on_the_results": {"notes": ["By Löwdin's projections, Cu's d orbitals hold 9.77 electrons, and dxy + dx²−y² − (dxz + dyz)/2 − dz² is −0.01, with z along the axis of Vzz. These counts move charge from anions to cations, so they compare only between sites with like neighbours, and to about 0.03 electron. A positive imbalance makes Vzz more positive, but uneven p orbitals, which aren't counted, often outweigh it.", "At Pd and Ga, a coarser mesh of k-points may change the gradient by up to a quarter, or by 0.04 × 10²¹ V/m² where it is small."]}, "run_times": {"this_property": ["Our DFT code, r²SCAN single point with electric field gradients (4 atoms, 19,200 k-points): 22 s on 16 vCPUs (AMD EPYC).", "Our DFT code, r²SCAN single point with electric field gradients (4 atoms, 20×20×20 k-mesh): 34 s on 4 vCPUs (AMD EPYC).", "Our DFT code, r²SCAN single point (4 atoms, 3,888 k-points): 25 s on 4 vCPUs (AMD EPYC).", "Together these used 9.8 vCPU-minutes."]}}